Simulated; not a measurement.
{"formula": "HgP2", "space_group": "P2_1/c", "property": "spin–orbit splittings at the band edges", "method": {"name": "r²SCAN with spin–orbit coupling", "program": "dft", "known_error": "In our tests on 11 semiconductors with no atom heavier than tellurium, r²SCAN's split-off energies were typically 5% under the measured ones (in Carrier and Wei, arXiv:cond-mat/0403409), while its gaps are usually too narrow, and its spin splittings have had only one test against measurement (Sakano et al., arXiv:1205.3005)."}, "notes": ["The bands, and so the gap, were made self-consistent with spin–orbit coupling, with no atom moved.", "The crystal has an inversion, which with time reversal keeps every level twofold, so no band's spins are split.", "Coordinates of k are in the reciprocal axes of the conventional cell."], "caution": "The crystal's structure or ground state is in some doubt; see the notes after the results.", "structure": {"cell": {"a": 9.467, "b": 7.582, "c": 7.933, "beta": 102.1}, "sites": [["Hg", "4e", 0.0761, 0.2426, 0.3915], ["Hg", "4e", 0.4051, 0.5954, 0.2295], ["P", "4e", 0.0945, 0.7451, 0.9001], ["P", "4e", 0.2356, 0.5227, 0.4477], ["P", "4e", 0.2437, 0.5221, 0.9217], ["P", "4e", 0.3617, 0.5694, 0.7127]], "relaxed_in": "r²SCAN", "starting_structure": "a guess, made by putting other elements into another crystal's structure, and relaxing or resizing it with learned potentials"}, "values": {"r²SCAN_gap_without_the_coupling_eV": 0.28, "r²SCAN_gap_with_the_coupling_eV": 0.29, "valence_top_at": "Γ", "conduction_bottom_at": "zone-boundary point k = (0.5, 0, 0)", "valence_spin_splitting_meV": 0, "valence_spin_splitting_coefficient_α_eV_Å": 0, "conduction_spin_splitting_meV": 0, "conduction_spin_splitting_coefficient_α_eV_Å": 0}, "ground_state": {"method": "r²SCAN", "program": "dft", "energy_above_hull_meV_per_atom": 16, "magnetic_order": "none"}, "notes_on_the_results": {"notes": ["Without the coupling, neither edge is a threefold level that lies clear of the other bands, so no split-off energy is given.", "The remaining notes are on the crystal's structure and ground state.", "The crystal lies 16 meV per atom above another structure of this formula, one built by analogy with a form of CdP₂, in space group Pna2_1.", "In r²SCAN, a gap as narrow as this crystal's is often half the real one, or less."]}, "run_times": {"this_property": ["r²SCAN+SOC single point with band energies (24 atoms, 30 k-points, with a search for the band edges over many further k-points): 27 s on 16 vCPUs (Intel Xeon)."]}}